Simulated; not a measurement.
{"formula": "GaF3", "space_group": "R-3c", "property": "the gap's shift by zero-point motion and by warming, and its slope", "method": {"name": "the gap with temperature, starting from the crystal as relaxed in r²SCAN", "program": "VASP 6.6.1; our DFT code; the learned potential PET-OMAD; the learned potential PET-MAD", "settings": {"functional": "r2SCAN"}, "run_in": "r²SCAN", "in_general": "Second-order perturbation theory (Allen, Heine and Cardona, non-adiabatic) shifts the ground state's band edges by PBEsol's or r²SCAN's harmonic phonons, corrected for long polar waves. Thermal expansion comes from a learned potential, which relaxes the crystal itself, and its effect from the ground state's method. Anharmonicity, spin–orbit coupling and excitons are omitted. PBE's zero-point shifts mostly lie within 25% of measured ones (Miglio and others, 2020), and slopes are usually too gentle. A run that names no functional takes r²SCAN where the tool allows that for the crystal, and otherwise PBEsol. In our tests on 15 crystals, r²SCAN's zero-point shifts were 40% over measured ones at the median. PBEsol's shifts are ABINIT's or Quantum ESPRESSO 7.5's, with our own pseudopotentials. r²SCAN's are VASP's, from displaced supercells. Our scripts join the sums and work out α, the expansion, supercells' force constants and, outside ABINIT, the longest waves."}, "caution": "Some of these results are doubtful; see the notes after them.", "structure": {"cell": {"a": 4.937, "c": 13.103}, "sites": [["Ga", "6b", 0, 0, 0], ["F", "18e", 0.3807, 0, 0.25]], "relaxed_in": "r²SCAN", "starting_structure": "a measured one from the Crystallography Open Database"}, "values": {"zero-point_shift_of_the_gap_with_r²SCAN's_phonons_in_meV": null, "shift_of_the_gap_at_300_K_from_the_static_crystal's_with_r²SCAN's_phonons_in_meV": null, "change_of_the_gap_with_temperature_near_300_K_with_r²SCAN's_phonons_in_meV/K": null, "change_of_the_gap_with_temperature_near_300_K_at_a_fixed_lattice_with_r²SCAN's_phonons_in_meV/K": -1.61, "zero-point_shift_of_the_gap_at_a_fixed_lattice_with_r²SCAN's_phonons_in_meV": -817, "shift_of_the_gap_at_300_K_at_a_fixed_lattice_with_r²SCAN's_phonons_in_meV": -1091, "band_gap_at_300_K_with_r²SCAN's_phonons_in_eV": null, "Fröhlich_coupling_α_of_the_more_strongly_coupled_carrier_with_r²SCAN's_phonons": 13.8}, "notes_on_the_results": {"notes": ["The gap with temperature, by the non-adiabatic theory of Allen, Heine and Cardona in VASP, with r²SCAN's electrons and harmonic phonons in the ground state's own cell. Relaxed again in this calculation, the atoms move by up to 0.02 Å. Between the ground state's band edges this calculation has a gap of 6.13 eV.", "At a fixed lattice, zero-point motion moves the valence edge (at a point near k = (0.11, 0.11, 0)) by +576 meV and the conduction edge (at Γ) by −241, and so the gap by −817. At 300 K these are +767, −324 and −1091 meV.", "For comparison, the long-range field of polar phonons alone would bind a hole by 794 meV (α = 14, with ⟨√m⟩² = 10 electron masses), and an electron by 179 meV (α = 3.1, with ⟨√m⟩² = 0.51 electron masses). That is Fröhlich's αħω, with ε∞ = 2.2, ε₀ = 5.9 and a mean polar phonon of 58 meV. The Born charges and ε∞ are by perturbation theory in our DFT code, with r²SCAN.", "The phonons' mean energy is 40 meV. The atoms' root mean square displacements along one axis at 0 and 300 K are, in pm: F 5.9 and 9.5; Ga 3.6 and 6.9.", "The crystal distorts, or has imaginary modes at rest or under a slight strain, in the learned potential PET-OMAD, which relaxes the structure in place of DFT. The thermal expansion is left out, since in the learned potential PET-MAD, which relaxes the structure in place of DFT, the crystal's phonons, averaged over its pulls and pushes, have an imaginary mode of 46i cm⁻¹. It may be unstable, or turn so under a slight strain, but a potential can also invent such a mode.", "Without the expansion there are no totals. At a fixed lattice, the gap changes by −1.610 meV/K near 300 K.", "The phonons were calculated in one supercell, of 64 atoms and with one wave vector for its electrons, and interpolated to a mesh of 18×18×18, with a correction for longer polar waves. Halving that mesh moves the shifts at 0 and 300 K by 20 and 8 meV, and the slope by 0.06 meV/K. Another valley lies close to the valence edge, and may shift differently. A hole couples so strongly that it may well trap itself, which this theory leaves out. The sum's broadening, of 20 meV, makes the polar phonons' part of the slope a tenth or two too steep."]}, "run_times": {"this_calculation": ["Our DFT code, r²SCAN single point (8 atoms, 100 k-points): 2 s on 4 vCPUs (AMD EPYC).", "Our DFT code, r²SCAN DFPT permittivity and Born charges with their ground state (8 atoms, 100 k-points): 33 s on 4 vCPUs (AMD EPYC).", "The learned potential PET-OMAD, relaxation, and quasi-harmonic phonons in supercells (8-atom unit cell): 2.2 min on 4 vCPUs (AMD EPYC).", "The learned potential PET-MAD, relaxation, and quasi-harmonic phonons in supercells (8-atom unit cell): 3.0 min on 4 vCPUs (AMD EPYC).", "Our DFT code, r²SCAN single point with band energies, 4 runs (8 atoms, 100 k-points): from 2 s to 3 s (both of those: bands at 16 k-points) on 4 vCPUs (AMD EPYC), summing to 11 s."]}}